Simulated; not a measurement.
{"formula": "CsH2PO4", "space_group": "P2_1", "property": "second-order optical susceptibility", "method": {"name": "r²SCAN perturbation theory to third order, for the electrons at low frequency with the ions held", "program": "The DFT code, with our own scripts for the figures over directions", "known_error": "In our tests on 17 crystals with gaps over 1.5 eV in r²SCAN, a main entry was typically 15% from the one measured with infrared light and at worst 3 times it, in NaNO₂, and small entries were far rougher."}, "notes": ["The response has local fields but no excitons, and keeps r²SCAN's own gap, which is about 6.0 eV on its k-mesh, though a mesh can miss the band edges.", "d is half of χ⁽²⁾, in Voigt's notation with x along a, y along b and z normal to both. Symmetry, and Kleinman's at low frequency, gives the entries that aren't listed, and all change sign in the inverted crystal.", "A powder's d is Kurtz and Perry's root mean square over orientations, which ignores phase matching. The largest d is a size, without its sign.", "Miller's ratio is the powder's d over the cube of the mean linear susceptibility.", "The groups that contain hydrogen are held in one orientation here. In a real crystal such groups often turn or are disordered, which can average their share of the effect away.", "A direction in square brackets is a lattice vector's.", "The remaining notes are on the crystal's structure and ground state.", "The gap in r²SCAN is typically 20 to 30% too narrow, by our tests."], "values": {"powder_d_pm_per_V": 0.19, "largest_d_with_pump_and_harmonic_polarised_alike_pm_per_V": 0.32, "light_polarised_for_that_d": "along [2 2 −1]", "d_pm_per_V": {"d22": 0.18, "d16": 0.18, "d14": -0.11, "d23": 0.05}, "refractive_indices_for_light_polarised": {"along b": 1.51, "at θ = 1° from z and φ = 180° from x": 1.517, "at θ = 89° from z and φ = 0° from x": 1.535}, "miller_ratio_pm_per_V": 0.083}, "measured": ["Measured on CsH2PO4 (P21/m): refractive index 1.524 (at 589 nm, greatest principal value, optical microscopy)."], "structure": {"cell": {"a": 4.917, "b": 6.312, "c": 7.988, "beta": 108.83}, "sites": [["Cs", "2a", 0.0235, 0, 0.2648], ["H", "2a", 0.1771, 0.4931, 0.3542], ["H", "2a", 0.5146, 0.2337, -0.0284], ["P", "2a", 0.4719, 0.9871, 0.7622], ["O", "2a", 0.1515, 0.9944, 0.6761], ["O", "2a", 0.3923, 0.4956, 0.392], ["O", "2a", 0.4135, 0.2964, 0.1211], ["O", "2a", 0.413, 0.6988, 0.1323]], "relaxed_in": "r²SCAN", "starting_structure": "a measured one, of the deuterated compound, from the Crystallography Open Database"}, "ground_state": {"method": "r²SCAN", "program": "dft", "energy_above_hull_meV_per_atom": 0, "magnetic_order": "none"}, "run_times": {"this_property": ["r²SCAN DFPT Raman tensors and χ⁽²⁾ with their ground state (16 atoms, 24 k-points, 60-point k-mesh for the density and further k-points of its own for the field's response): 29 s on 16 vCPUs (AMD EPYC)."]}}